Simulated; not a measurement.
{"formula": "VS2", "space_group": "Fmm2", "property": "infrared spectrum", "method": {"name": "r²SCAN+U+rVV10 (U = 1 eV on V), from the harmonic vibrations at Γ and the Born charges, with those charges from Berry phases, and with the electronic permittivity in PBEsol+U (U = 2.4 eV on V)", "program": "dft", "known_error": "In our tests of r²SCAN on 200 measured infrared and Raman lines of 41 crystals, half of the frequencies were within 1.6% and nine in ten within 7%, soft ones worst, but no intensity was compared with a measurement; none of those tests was on a magnet or was in r²SCAN+U+rVV10."}, "notes": ["Only a few kinds of bond are examined in naming a mode's motion, so it may also stretch others.", "The lines are at their harmonic, transverse frequencies. Stability away from Γ wasn't calculated. Intensities are areas, averaged over directions and for a mole of the formula as it's written. A relative one has the largest as 100, and is null where symmetry forbids the line. Brackets give the direction of the field that is absorbed. Only the main shares of the kinetic energy are given.", "The remaining notes are on the crystal's structure and ground state.", "r²SCAN+rVV10 can choose the wrong magnetic order, or give one to a crystal that really has none."], "caution": "Some of these results are doubtful; see the notes after them.", "structure": {"cell": {"a": 3.181, "b": 12.305, "c": 5.487}, "sites": [["V", "4a", 0, 0, 0], ["S", "8c", 0, 0.1203, 0.3336]], "relaxed_in": "r²SCAN+rVV10", "starting_structure": "a calculated one from the Open Quantum Materials Database"}, "values": {"infrared_active_lines": 5, "strongest_line_cm-1": null}, "ground_state": {"method": "r²SCAN+rVV10", "program": "dft", "energy_above_hull_meV_per_atom": 18, "magnetic_order": "antiferromagnetic"}, "notes_on_the_results": {"notes": ["In r²SCAN+rVV10 the gap is under 0.3 eV, so the crystal was relaxed again in r²SCAN+U+rVV10, with a U of 1 eV on V. These results are for that crystal, and the structure that is given is the one from which it began. The new cell is 0.9% larger, and its gap on the k-mesh is 0.32 eV. HSE06 gave no electronic permittivity. The response to a field didn't converge with the k-points of our usual mesh, and no finer one was run. So PBEsol stood in for HSE06, with a U of 2.4 eV on V. In our tests PBEsol+U's value was 8 to 34% above HSE06's in seven magnets, and 81% in one with a narrow gap, so it doesn't compare well with another crystal's in HSE06. In r²SCAN+U+rVV10 the gap is only 0.28 eV, under the 0.3 eV that we ask of an infrared spectrum. So the spectrum's numbers are only as calculated, and none but the number of lines counts as a value.", "By symmetry, the optical modes are A2, seen in Raman spectra alone; and 2A1 + B1 + 2B2, seen in both Raman and infrared spectra.", "The second strongest line, at 355 cm⁻¹, is 97% as strong as the strongest, so a small error could make them change places.", "The Born charges, as means over directions and each element's atoms, are 0.59 for V and −0.29 for S.", "In this method a strain lowers the structure's energy, so it is mechanically unstable, and these values are for it undistorted.", "The remaining notes are on the crystal's structure and ground state.", "The crystal's relaxation moved far from the starting structure.", "Calculated moments can open a gap as narrow as this crystal's in one that is really a metal, as r²SCAN's do in TaSe₂, though a real gap may also be wider."]}, "run_times": {"this_property": ["r²SCAN+U+rVV10 single point, 6 runs (6 atoms, spin-polarised): from 7 s (48 k-points, light settings) to 18 s (384 k-points) on 4 vCPUs (AMD EPYC), summing to 59 s.", "r²SCAN+U+rVV10 relaxation, 2 runs (6 atoms, spin-polarised): 10 s (432 k-points, 3 steps) and 12 s (200 k-points, 7 steps) on 16 vCPUs (AMD EPYC).", "r²SCAN+U+rVV10 search for the lowest filling of the orbitals (6 atoms, 30 k-points, spin-polarised, light settings): 14 s on 4 vCPUs (AMD EPYC).", "r²SCAN+U+rVV10 single point with band energies, 2 runs (6 atoms, 432 k-points, spin-polarised): 9 s (bands at 37 k-points) and 18 s (bands at 242 k-points) on 16 vCPUs (AMD EPYC).", "r²SCAN+U+rVV10 single point with band energies (6 atoms, 432 k-points, bands at 10 k-points, spin-polarised): 18 s on 4 vCPUs (AMD EPYC).", "r²SCAN+U+rVV10 finite-difference Γ-point phonons with their ground state (6 atoms, 432 k-points, spin-polarised): 88 s on 16 vCPUs (AMD EPYC).", "r²SCAN+U+rVV10 single point with Berry-phase polarisation, 3 runs (6 atoms, 432 k-points, spin-polarised): 22 to 27 s each on 4 vCPUs (AMD EPYC), summing to 73 s.", "r²SCAN+U+rVV10 single point with Berry-phase polarisation, 5 runs (6 atoms, 432 k-points, spin-polarised): 12 to 22 s each on 16 vCPUs (AMD EPYC), summing to 84 s.", "HSE06 single point (6 atoms, 96 k-points, spin-polarised): 89 s on 16 vCPUs (AMD EPYC).", "HSE06 DFPT permittivity and Born charges with their ground state (6 atoms, 96 k-points, spin-polarised): 15 min on 32 vCPUs (AMD EPYC).", "PBEsol+U single point, 9 runs (6 atoms, spin-polarised): from 6 s (48 k-points, light settings) to 16 s (432 k-points) on 4 vCPUs (AMD EPYC), summing to 74 s.", "PBEsol+U search for the lowest filling of the orbitals, 2 runs (6 atoms, 30 k-points, spin-polarised, light settings): 4 to 5 s each on 4 vCPUs (AMD EPYC).", "PBEsol+U single point with band energies (6 atoms, 432 k-points, bands at 242 k-points, spin-polarised): 13 s on 16 vCPUs (AMD EPYC).", "PBEsol+U single point with band energies, 2 runs (6 atoms, 432 k-points, spin-polarised): 14 s (bands at 10 k-points) and 16 s (bands at 37 k-points) on 4 vCPUs (AMD EPYC).", "PBEsol+U DFPT permittivity and Born charges with their ground state (6 atoms, 432 k-points, 900-point k-mesh for the density and further k-points of its own for the field's response, spin-polarised): 51 s on 16 vCPUs (AMD EPYC).", "Together these used 9.8 vCPU-hours."]}}